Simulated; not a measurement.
{"formula": "C24H10N2Na2O18Zn4", "space_group": "C2/m", "property": "band gap under pressure", "method": {"name": "r²SCAN+rVV10, from cells of slightly less and more volume with the shape and atoms relaxed, at 0 K", "program": "dft", "known_error": "In our tests of r²SCAN on nine mostly stiff crystals without moments, the gap's dE/d ln V was on average 1.0 eV from the measured one and its dE/dP 7 meV per GPa, though a soft crystal's error per GPa can be many times that."}, "notes": ["The remaining notes are on the crystal's structure and ground state.", "The gap in r²SCAN+rVV10 is typically 20 to 30% too narrow, by our tests."], "caution": "Some of these results are doubtful; see the notes after them.", "structure": {"cell": {"a": 10.172, "b": 17.894, "c": 7.461, "beta": 107.74}, "sites": [["Na", "4g", 0, 0.2477, 0], ["Zn", "8j", 0.1621, 0.276, 0.649], ["C", "4i", 0.298, 0, 0.0329], ["C", "4i", 0.3312, 0, 0.6782], ["C", "8j", 0.0176, 0.0388, 0.3555], ["C", "8j", 0.1794, 0.4322, 0.2357], ["C", "8j", 0.1881, 0.3615, 0.3423], ["C", "8j", 0.1965, 0.4324, 0.0563], ["C", "8j", 0.2217, 0.3636, 0.9562], ["O", "4h", 0, 0.2277, 0.5], ["O", "8j", 0.1143, 0.3306, 0.8498], ["O", "8j", 0.1579, 0.1529, 0.0315], ["O", "8j", 0.1929, 0.3652, 0.5126], ["O", "8j", 0.1954, 0.3007, 0.2569], ["N", "4h", 0, 0.0769, 0.5], ["H", "4h", 0, 0.1724, 0.5], ["H", "4i", 0.2829, 0, 0.1709], ["H", "4i", 0.3423, 0, 0.5386], ["H", "8j", 0.0311, 0.071, 0.2388]], "relaxed_in": "r²SCAN+rVV10", "starting_structure": "a measured one from the Crystallography Open Database"}, "values": {"gap_slope_with_pressure_meV_per_GPa": -20.2, "gap_slope_with_log_volume_eV": 0.63, "least_direct_gap_slope_with_log_volume_eV": 0.35, "hydrostatic_bulk_modulus_GPa": 31.2}, "ground_state": {"method": "r²SCAN+rVV10", "program": "dft", "energy_above_hull_meV_per_atom": 176, "band_gap_eV": 3.33, "magnetic_order": "none"}, "notes_on_the_results": {"notes": ["With 2% less and more volume (steps of 0.02 in ln V), and the shape and atoms relaxed, the pressure changes by +0.66 and −0.58 GPa, which is a bulk modulus of 31.2 GPa. Each 1% of volume changes a by 0.78%, b by −0.09% and c by 0.40%, and the angles too.", "The r²SCAN+rVV10 gap changes by −13 meV when squeezed and by +12 meV when stretched, so dE/d ln V is 0.63 eV and dE/dP is −20.2 meV per GPa.", "The least direct gap changes by −8 meV when squeezed and by +6 meV when stretched, so its dE/d ln V is 0.35 eV and its dE/dP is −11.3 meV per GPa.", "Its elastic constants didn't settle whether the structure is mechanically stable, and these results are for it with its symmetry kept.", "A slope of under 1 eV in the volume is within the method's error, so even its sign is unsure."]}, "run_times": {"this_property": ["r²SCAN+rVV10 relaxation in a fixed cell, 7 runs (60 atoms, 75 k-points): from 17 s (1 step) to 3.8 min (8 steps) on 16 vCPUs, summing to 15 min.", "r²SCAN+rVV10 single point with band energies, 3 runs (60 atoms, 20 k-points, bands at 39 k-points): 13 to 18 s each on 16 vCPUs (AMD EPYC), summing to 47 s.", "Together these used 4.1 vCPU-hours."]}}